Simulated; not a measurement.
{"material": "amorphous Al₄₄Hf₃₇Mg₁₉ oxide", "family": "amorphous high-κ oxides", "design": {"base": "Al", "second": "Mg", "second_percent": 19, "third": "Hf", "third_percent": 37, "fourth": null, "fourth_percent": 0, "nitrogen": 0}, "nominal_atomic_percent": {"Al": 16.99, "Hf": 14.29, "Mg": 7.34, "O": 61.39}, "method": "One cell of this glass, which learned potentials quenched from the melt and DFT then relaxed. One cell's values scatter about the glass's. Springs kept the hot anions from pairing. So fast a quench leaves more disorder than a real glass has, and the composition may really crystallise or unmix. VASP then calculated the cells in r²SCAN+rVV10 at one k-point, without spin. A cell counts as relaxed if no force is over 0.15 eV/Å. A learned potential proposes how the ions follow a strain or a field, and directions in which it slides are pinned. That can leave one cell's modulus a fifth too high. The moduli are Voigt's averages, an upper bound. Neighbours are counted within 1.32 times the cation's usual distance to its three nearest anions, and their means are over the cations. The mean bond length averages each kind of bond's median. The formation energy is from the elements' crystals and molecules, whose runs had their own cutoff and k-meshes, with no correction. The electrons' responses are plain r²SCAN's. The spectrum is of independent electrons on a finer mesh, with the empty bands raised by HSE06's shift. Tauc's line is fitted where α is 30,000 to 200,000 per cm, and no gap is given where it ends well below the cells' lowest transitions. The index is at 633 nm, from ε∞ in a finite field, with that spectrum's dispersion.", "check_against_measurements": {"summary": "Against measurements on dense films and bulk glasses of oxides and oxynitrides, this method's mean error, and its root-mean-square error in a change, were: density 1% low and 5% (45 cases); Young's modulus 18% low and 21% (29 cases); index 1% high and 3% (34 cases); dielectric constant κ 3% low and 37% (76 cases); Tauc gap 13% low and 23% (31 cases, and 1 with no value). Over amorphous materials of all sorts, they were 1% high and 2% for 50 bond lengths, and 1% high and 13% for 53 coordination numbers. No formation energy or thermal conductivity was compared.", "properties": {"density": {"bar": "met", "least_change_taken_as_resolved": "12%"}, "Young's modulus": {"bar": "missed, with an error in a change of 21% (23% among films), against a bar of 11% and 64% for predicting no change", "least_change_taken_as_resolved": "26%"}, "refractive index": {"bar": "missed, with an error in a change of 4.1% among films, against a bar of 3.5% and 19% for predicting no change", "least_change_taken_as_resolved": "7%"}, "dielectric constant κ": {"bar": "missed, with an error in a change of 37% (45% among films), against a bar of 15% and 90% for predicting no change", "least_change_taken_as_resolved": "57%"}, "Tauc gap": {"bar": "missed, with an error in a change of 23%, against a bar of 9% and 39% for predicting no change", "least_change_taken_as_resolved": "26%"}, "mean bond length": {"bar": "missed, with an error in a change of 2.7% among films, against a bar of 2% and 22% for predicting no change", "least_change_taken_as_resolved": "4%"}, "mean coordination number": {"bar": "missed, with an error in a change of 13% (15% among films), against a bar of 10% and 69% for predicting no change", "least_change_taken_as_resolved": "17%"}}}, "atoms_in_the_cell": {"Al": 16, "Hf": 14, "Mg": 7, "O": 59}, "density_g_per_cm3": 6.132, "youngs_modulus_gpa": 144.282, "mean_coordination": 5.297, "mean_bond_length_angstrom": 1.982, "formation_energy_ev_per_atom": -3.379, "static_dielectric_constant": 13.185, "refractive_index": 1.878, "tauc_gap_ev": 5.751, "bulk_modulus_gpa": 118.853, "shear_modulus_gpa": 55.593, "electronic_dielectric_constant": 3.447, "hse06_gap_between_levels_at_gamma_ev": 5.484, "failures": [], "structure_from_the_learned_potential": {"cubic_cell_side_angstrom": 10.325, "positions_angstrom": {"Al": [[6.305, 8.027, 7.334], [3.376, 8.268, 5.552], [8.372, 5.526, 7.341], [4.356, 0.782, 8.79], [1.56, 2.486, 4.867], [9.591, 0.307, 4.962], [3.967, 0.936, 5.939], [6.483, 0.648, 4.32], [4.256, 1.362, 2.412], [9.535, 5.242, 10.164], [7.673, 5.499, 4.285], [2.222, 10.307, 3.722], [8.932, 8.194, 6.748], [6.665, 2.271, 1.55], [1.16, 2.027, 9.997], [9.265, 3.352, 2.506]], "Hf": [[1.153, 10.277, 7.681], [2.504, 9.143, 0.569], [5.949, 7.53, 3.157], [2.837, 3.548, 7.522], [2.358, 6.555, 3.312], [9.761, 2.688, 7.764], [9.89, 8.149, 3.315], [6.238, 6.306, 0.075], [6.277, 9.648, 10.289], [1.952, 3.453, 2.161], [9.655, 0.421, 1.177], [1.394, 7.077, 7.57], [2.454, 6.03, 10.23], [6.122, 3.458, 8.381]], "Mg": [[4.937, 4.377, 3.19], [4.514, 5.862, 5.881], [9.519, 8.033, 10.003], [4.241, 3.608, 0.143], [0.163, 5.131, 5.293], [7.516, 3.05, 5.191], [7.253, 0.775, 7.087]], "O": [[2.175, 3.499, 0.013], [2.498, 6.563, 5.748], [8.282, 6.46, 0.131], [8.061, 1.209, 4.92], [9.517, 8.859, 5.221], [1.56, 8.615, 3.631], [0.457, 6.401, 9.703], [10.148, 8.656, 8.106], [1.356, 0.156, 9.737], [3.325, 0.384, 7.477], [8.004, 7.054, 3.528], [7.651, 2.708, 7.277], [4.172, 2.548, 8.846], [8.364, 1.928, 1.824], [3.188, 10.251, 2.142], [9.75, 0.813, 6.872], [0.911, 1.715, 1.435], [7.567, 6.952, 6.712], [6.3, 3.354, 0.158], [7.529, 9.275, 7.099], [0.347, 6.341, 3.776], [1.454, 2.117, 8.191], [5.665, 0.852, 1.232], [9.957, 6.488, 6.779], [5.686, 1.121, 5.852], [3.019, 4.655, 3.751], [9.546, 10.225, 3.12], [9.869, 4.184, 1.144], [4.102, 7.449, 3.999], [8.485, 4.71, 5.708], [2.268, 5.324, 8.152], [0.395, 3.299, 3.633], [6.322, 9.394, 3.721], [3.091, 2.458, 5.843], [1.0, 0.765, 4.938], [0.836, 3.536, 6.247], [6.101, 7.954, 9.082], [5.771, 5.727, 1.97], [1.951, 8.793, 6.618], [5.833, 2.057, 3.321], [2.678, 1.827, 3.494], [6.11, 0.786, 8.719], [6.893, 5.236, 8.491], [4.024, 3.053, 1.874], [6.037, 8.102, 1.241], [7.888, 3.988, 3.379], [1.799, 5.388, 1.703], [9.713, 1.912, 9.59], [8.282, 9.704, 0.109], [4.75, 4.236, 7.056], [4.394, 5.44, 9.918], [2.431, 7.85, 9.23], [4.799, 7.781, 6.527], [2.998, 7.419, 1.425], [4.13, 9.883, 9.984], [9.346, 4.521, 8.511], [0.225, 8.77, 1.263], [5.944, 5.488, 4.575], [3.557, 9.961, 4.865]]}}, "structure_relaxed_by_dft": {"cubic_cell_side_angstrom": 10.308, "positions_angstrom": {"Al": [[6.282, 8.02, 7.32], [3.363, 8.261, 5.522], [8.345, 5.506, 7.337], [4.349, 0.779, 8.767], [1.567, 2.489, 4.86], [9.58, 0.315, 4.954], [3.972, 0.941, 5.924], [6.479, 0.642, 4.321], [4.244, 1.351, 2.417], [9.524, 5.235, 10.153], [7.659, 5.485, 4.272], [2.21, 10.288, 3.718], [8.912, 8.173, 6.738], [6.652, 2.264, 1.571], [1.167, 2.017, 9.964], [9.237, 3.343, 2.51]], "Hf": [[1.146, 10.27, 7.637], [2.49, 9.122, 0.561], [5.938, 7.509, 3.155], [2.84, 3.547, 7.501], [2.349, 6.542, 3.303], [9.748, 2.695, 7.743], [9.865, 8.142, 3.314], [6.226, 6.304, 0.068], [6.264, 9.635, 10.277], [1.935, 3.441, 2.148], [9.644, 0.425, 1.157], [1.396, 7.073, 7.553], [2.458, 6.018, 10.21], [6.114, 3.42, 8.386]], "Mg": [[4.917, 4.373, 3.187], [4.503, 5.852, 5.887], [9.514, 8.027, 9.982], [4.235, 3.593, 0.144], [0.164, 5.136, 5.297], [7.458, 3.044, 5.191], [7.281, 0.777, 7.084]], "O": [[2.172, 3.493, 0.003], [2.491, 6.539, 5.737], [8.273, 6.455, 0.133], [8.055, 1.218, 4.901], [9.487, 8.849, 5.211], [1.563, 8.595, 3.649], [0.463, 6.396, 9.69], [10.138, 8.652, 8.087], [1.353, 0.155, 9.703], [3.318, 0.383, 7.453], [7.997, 7.042, 3.521], [7.647, 2.715, 7.263], [4.152, 2.54, 8.828], [8.353, 1.915, 1.823], [3.177, 10.228, 2.134], [9.701, 0.818, 6.861], [0.918, 1.708, 1.416], [7.54, 6.933, 6.713], [6.282, 3.325, 0.17], [7.515, 9.259, 7.1], [0.342, 6.334, 3.774], [1.454, 2.114, 8.166], [5.658, 0.84, 1.246], [9.933, 6.483, 6.774], [5.694, 1.132, 5.856], [3.0, 4.635, 3.755], [9.577, 10.225, 3.121], [9.858, 4.174, 1.152], [4.086, 7.443, 3.982], [8.47, 4.698, 5.696], [2.267, 5.321, 8.139], [0.381, 3.277, 3.628], [6.322, 9.37, 3.725], [3.103, 2.463, 5.823], [1.016, 0.757, 4.981], [0.84, 3.537, 6.237], [6.075, 7.944, 9.064], [5.758, 5.714, 1.966], [1.945, 8.781, 6.583], [5.82, 2.049, 3.332], [2.654, 1.817, 3.48], [6.108, 0.818, 8.707], [6.888, 5.208, 8.498], [4.008, 3.042, 1.877], [6.027, 8.091, 1.24], [7.853, 3.972, 3.37], [1.801, 5.376, 1.697], [9.7, 1.907, 9.567], [8.27, 9.683, 0.101], [4.756, 4.219, 7.046], [4.395, 5.421, 9.898], [2.433, 7.842, 9.208], [4.78, 7.775, 6.509], [2.999, 7.404, 1.419], [4.126, 9.869, 9.962], [9.341, 4.52, 8.503], [0.244, 8.765, 1.254], [5.929, 5.498, 4.568], [3.565, 9.954, 4.844]]}}, "run_times": ["melt and quench on the learned potential PET-MAD-S 1.6 (with VASP's single points, to correct its pressure), 6 runs (96 to 104 atoms): 7,247 to 7,843 s each on 4 vCPUs (AMD EPYC).", "r²SCAN+rVV10 relaxation in VASP, 6 runs (96 to 104 atoms): 336 to 429 s each on 16 vCPUs (AMD EPYC).", "r²SCAN response to a field in VASP, 4 runs (96 to 104 atoms): 905 to 1,572 s each on 16 vCPUs (AMD EPYC, Intel Xeon).", "r²SCAN+rVV10 force constants in VASP, 4 runs (96 to 104 atoms): 483 to 888 s each on 16 vCPUs (AMD EPYC, Intel Xeon).", "r²SCAN+rVV10 elastic constants in VASP, 6 runs (96 to 104 atoms): 642 to 934 s each on 16 vCPUs (AMD EPYC, Intel Xeon).", "HSE06 levels in VASP, 4 runs (96 to 104 atoms): 144 to 238 s each on 16 vCPUs (AMD EPYC, Intel Xeon).", "r²SCAN optical spectrum in VASP, 4 runs (96 to 104 atoms): 351 to 735 s each on 16 vCPUs (AMD EPYC, Intel Xeon)."]}